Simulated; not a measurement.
{"formula": "Ra3TcO6", "space_group": "C2/m", "property": "band gap", "method": {"name": "HSE06, without phonons or spin–orbit coupling", "program": "dft", "known_error": "In our one test on a magnet of a 4d or 5d metal HSE06's gap was about 2 eV wider than the measured one, and in 44 magnetic insulators of 3d metals it missed by 0.7 eV on average."}, "notes": ["Whether the gap is direct is judged in the zone of the magnetic cell, which is twice as large as the crystal's primitive cell and folds its bands.", "Spin–orbit coupling, which is left out, may change this gap.", "An atomic sphere holds only a third to three quarters of a 4d or 5d ion's spin.", "The remaining notes are on the crystal's structure and ground state.", "Nearly all the compounds of Ra from which the hull is built are copies of like elements' compounds, so a missing competing phase is likelier than usual.", "r²SCAN can choose the wrong magnetic order, or give one to a crystal that really has none."], "caution": "Some of these results are doubtful; see the notes after them.", "values": {"band_gap_eV": 1.32, "gap_type": "indirect, but nearly direct", "least_direct_gap_eV": 1.34, "band_gap_with_spin_orbit_eV": null, "sizes_of_the_largest_moments_within_atomic_spheres_μB": {"Tc": 0.53}}, "structure": {"cell": {"a": 10.638, "b": 6.22, "c": 6.492, "beta": 123.51}, "sites": [["Ra", "2a", 0, 0, 0], ["Ra", "4i", 0.2396, 0, 0.722], ["Tc", "2d", 0, 0.5, 0.5], ["O", "4i", 0.3026, 0, 0.2196], ["O", "8j", 0.0543, 0.2775, 0.3491]], "relaxed_in": "r²SCAN", "starting_structure": "a guess, made by putting other elements into another crystal's structure, with its cell estimated from like compounds, by learned potentials and a fit to DFT's volumes"}, "ground_state": {"method": "r²SCAN", "program": "dft", "energy_above_hull_meV_per_atom": 0, "band_gap_eV": 0.07, "band_gap_with_spin_orbit_eV": 0.07, "magnetic_order": "antiferromagnetic", "kind_of_order_is_decided_in_this_method": false}, "notes_on_the_results": {"notes": ["HSE06 can hold up moments and open a false gap in a compound of a 4d or 5d metal that is really a metal, as many ruthenates and molybdates are.", "HSE06 with spin–orbit coupling isn't set up here for magnets. The change that the coupling makes in r²SCAN would leave a gap of 1.32 eV, but what it does to this partly filled shell there needn't hold in HSE06.", "The remaining notes are on the crystal's structure and ground state.", "The magnetic order is undecided, since the lowest states are too close to rank with confidence.", "In its magnetic order, a distortion shifts atoms by up to 0.02 Å, which is averaged out in the structure that is given."]}, "run_times": {"this_property": ["HSE06 single point with band energies, 2 runs (20 atoms, 12 k-points, bands at 7 k-points, spin-polarised): 23 to 82 s each on 32 vCPUs."]}}